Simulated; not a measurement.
{"formula": "AgPd(CO3)2", "space_group": "P-1", "property": "effective masses", "method": {"name": "r²SCAN without spin–orbit coupling or phonons, as the bare bands' conductivity masses, averaged over each edge's carriers at 300 K", "program": "The DFT code and BoltzTraP2 26.3.1"}, "notes": ["A carrier's mass is the harmonic mean over directions.", "The distance to the next band is the least at one k-point, among the states within 0.1 eV of the edge.", "The moments are held in their order, which a real crystal may have lost at 300 K. Another order, even of nearly the same energy, can halve or double a heavy mass.", "The remaining notes are on the crystal's structure and ground state.", "r²SCAN can choose the wrong magnetic order, or give one to a crystal that really has none."], "caution": "Some of these results are doubtful; see the notes after them.", "structure": {"cell": {"a": 4.706, "b": 4.871, "c": 6.176, "alpha": 90.59, "beta": 111.68, "gamma": 118.52}, "sites": [["Ag", "1a", 0, 0, 0], ["Pd", "1g", 0, 0.5, 0.5], ["C", "2i", 0.4827, 0.2512, 0.7128], ["O", "2i", 0.2176, 0.2694, 0.7149], ["O", "2i", 0.2491, 0.4922, 0.2918], ["O", "2i", 0.4815, 0.9921, 0.7298]], "relaxed_in": "r²SCAN", "starting_structure": "a calculated one from the Alexandria database"}, "values": {"electron_mass_mₑ": 8.3, "electron_masses_by_direction_mₑ": {"at 11° from [1−10]": 4.7, "at 20° from the normal to the ac plane": 11, "at 14° from c": 17}, "electron_density_of_states_mass_mₑ": 10, "effective_density_of_conduction_states_at_300_K_per_cm3": 8.3e+20, "distance_to_the_next_conduction_band_of_its_spin_eV": 0.02, "hole_mass_mₑ": 4.3, "hole_masses_by_direction_mₑ": {"at 23° from the normal to the bc plane": 1.9, "at 22° from [01−1]": 6.3, "at 2° from [1−1−1]": 30}, "hole_density_of_states_mass_mₑ": 6.5, "effective_density_of_valence_states_at_300_K_per_cm3": 4.2e+20, "distance_to_the_next_valence_band_of_its_spin_eV": 0.25}, "ground_state": {"method": "r²SCAN", "program": "dft", "energy_above_hull_meV_per_atom": 34, "magnetic_order": "antiferromagnetic", "kind_of_order_is_decided_in_this_method": false}, "notes_on_the_results": {"notes": ["The gap of these bands, 0.70 eV, is well under HSE06's, 1.82, so their edges may be other states than the real ones, or have other shapes.", "The magnetic cell is twice as large as the crystal's primitive cell. That folds the bands, so the next band can be the same one, brought from another wavevector.", "The remaining notes are on the crystal's structure and ground state.", "The crystal's relaxation began in space group R-3 with 10 atoms in the primitive cell, and didn't keep that symmetry.", "The magnetic order is undecided, since the lowest states are too close to rank with confidence.", "Without a U, the gap in r²SCAN of a compound with moments on an open d shell can be several times too narrow."], "on_the_method": {"known_error": "We have no test on magnets or on bands as narrow as its electrons' and holes', whose masses depend strongly on the functional, and whose real carriers often hop as small polarons."}}, "run_times": {"this_property": ["r²SCAN single point with band energies, 5 runs (20 atoms, 160 k-points, spin-polarised): from 15 s (bands at 1 k-point) to 39 s (bands at 320 k-points) on 16 vCPUs (AMD EPYC), summing to 2.4 min.", "BoltzTraP2, band interpolation and Boltzmann transport (20 atoms, 12 bands, 398 irreducible k-points): 6 s on 4 vCPUs (AMD EPYC).", "Together these used 39 vCPU-minutes."]}}